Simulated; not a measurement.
{"formula": "KZr(HPO4)(PO4)", "space_group": "P2/c", "property": "point defect", "of": {"defect": "Nb on Zr's site"}, "method": {"name": "r²SCAN supercell at one k-point, searched from several starting structures in PBEsol, corrected for its size, and set against HSE06's band edges", "program": "VASP 6.6.1, with our DFT code for the band edges and the permittivity, and pydefect 0.10.1 for the correction"}, "notes": ["Charges from +1 to −3 were calculated, in a supercell of 104 atoms whose images lie 10.7 Å apart. There, at one mean-value k-point, away from Γ, VASP relaxed 22 defect structures with PBEsol, and then, with r²SCAN, the best at each charge that the defect held. A relaxation stops, often at its first step in the second functional, once it is predicted to gain under 4 meV more in the first or 8 meV in the second, and that gain is counted. One that runs out of steps may have up to 50 meV left. The size correction (after Kumagai and Oba) uses a static permittivity of 7.7 to 8.5 by axis.", "Each charge's spin was chosen at a k-point that splits degenerate levels, and in PBEsol unless another came close there, so a higher one may be the true one. Only the nearest neighbours are listed, so longer bonds may be left out.", "The remaining notes are on the crystal's structure and ground state.", "The gap in r²SCAN is typically 20 to 30% too narrow, by our tests."], "caution": "Some of these results are doubtful; see the notes after them.", "values": {"stable_charges": null, "transition_levels": null}, "structure": {"cell": {"a": 9.278, "b": 5.382, "c": 16.589, "beta": 114.28}, "sites": [["K", "2e", 0, 0.0244, 0.25], ["K", "2f", 0.5, 0.9381, 0.25], ["Zr", "4g", 0.2527, 0.2256, 0.4982], ["H", "4g", 0.2528, 0.4634, 0.2425], ["P", "4g", 0.1627, 0.2733, 0.111], ["P", "4g", 0.3347, 0.2747, 0.8847], ["O", "4g", 0.0126, 0.2408, 0.4098], ["O", "4g", 0.1942, 0.4925, 0.5698], ["O", "4g", 0.2263, 0.0418, 0.0839], ["O", "4g", 0.254, 0.296, 0.7846], ["O", "4g", 0.2548, 0.2913, 0.2142], ["O", "4g", 0.2639, 0.0554, 0.9161], ["O", "4g", 0.3126, 0.4857, 0.4285], ["O", "4g", 0.4874, 0.2223, 0.5865]], "relaxed_in": "r²SCAN", "starting_structure": "a calculated one from the Materials Project"}, "ground_state": {"method": "r²SCAN", "program": "our DFT code", "energy_above_hull_meV_per_atom": 5, "magnetic_order": "none"}, "notes_on_the_results": {"notes": ["The band edges are HSE06's, by our DFT code, 6.2 eV apart. Aligned by the mean electrostatic potential, HSE06's valence-band top lies 0.81 eV below r²SCAN's, and its conduction-band bottom 0.36 eV above r²SCAN's, whose gap is 5.01 eV with the supercell's settings. Unless it is said below, a deep level stays put while those edges move, so its depth changes by that edge's shift.", "The defect's levels aren't settled, since at a charge of −1 and −2 a run didn't finish or didn't settle.", "The study goes on without counting those runs of the defect, so none of the numbers below is settled. As the Fermi level rises through the gap, the defect's charge goes from +1 to 0, then −1, then −2. (+1/0) lies 3.78 eV above the valence-band top and 2.40 eV below the conduction-band bottom. (0/−1) lies 4.94 eV above the valence-band top and 1.23 eV below the conduction-band bottom. (−1/−2) lies 6.14 eV above the valence-band top and 0.03 eV below the conduction-band bottom. A missing state could only deepen the donor level.", "At a charge of +1, it has 6 O at 1.96 to 2.03 Å, where Zr had 6 O at 2.03 to 2.11 Å. At a charge of 0, with one unpaired electron and 93% of the atoms' spin on one Nb, it has 6 O at 2.00 to 2.10 Å, where Zr had 6 O at 2.03 to 2.11 Å. At a charge of −1, with two unpaired electrons and 94% of the atoms' spin on one Nb, it has 6 O at 2.07 to 2.20 Å, where Zr had 6 O at 2.03 to 2.11 Å. At a charge of −2, with three unpaired electrons and 77% of the atoms' spin on one Nb, it has 6 O at 2.12 to 2.22 Å, where Zr had 6 O at 2.03 to 2.11 Å.", "Formation energy, not settled: 0.71 eV with the Fermi level in mid-gap (−2.37 eV at the valence-band top and 0.13 eV at the conduction-band bottom), under the conditions of growth that favour the defect most, with chemical potentials, counted from the elements at 0 K, of −5.49 eV for Nb and −8.22 eV for Zr, in equilibrium with H₂ gas at 1000 K and 1 bar, solid KH₂PO₄ from the Materials Project, solid KZr₂(PO₄)₃ from the Materials Project and solid KNb(PO₄)₂ from OQMD. Where the energy is below zero, the defect would form until it had moved the Fermi level. These energies put the crystal 5 meV per atom above its competing phases of other formulas, which is within the functional's error, so it is taken as level with them, which narrows the chemical potentials' range or fixes them.", "At a charge of 0 the defect can capture a hole from the valence-band top, which frees 3.78 eV. Its luminescence isn't settled, since its levels aren't, so these numbers are only for information. The atoms then move, by 2.2 amu^½ Å in mass-weighted distance, and give 1.26 eV to phonons, so the emission peaks at 2.52 eV. Of that relaxation, 0.49 eV is the correction for the cell's size, mostly for the ions' polarisation beyond it. The motion and its forces are only those within the cell. By the forces that set off that motion, the phonons' mean energy is 123 meV, and so the Huang–Rhys factor is 10. That makes the band 0.93 eV wide at half its height in the cold, and 0.93 eV at 300 K. The two states' parabolas cross 1.3 eV up, which is the classical barrier to capture without light. Any error in HSE06's gap passes into these energies.", "At a charge of −1 and −2 at least one starting structure didn't settle, or rearranged the whole cell, and is left out. Where Nb has a partly filled d or f shell, its levels are less sure, since r²SCAN misplaces such a shell. That near the conduction-band bottom, and at so high a charge, (−1/−2) may not lie in the gap at all, given the error of the correction for the cell's size."], "on_the_method": {"known_error": "Twenty donors' levels were 0.15 eV from measured ones on average, but the seven deeper than 0.1 eV were 0.4 off and the worst 1.4; formation energies were 0.5 eV off for Schottky and Frenkel pairs, nearly all in halides, and a like calculation of neutral oxygen vacancies was 0.8 eV off."}}, "run_times": {"this_property": ["Our DFT code, r²SCAN single point (52 atoms, 12 k-points): 11 s on 16 vCPUs (AMD EPYC).", "Our DFT code, HSE06 single point with band energies (52 atoms, 8 k-points, bands at 3 k-points): 2.7 min on 32 vCPUs (AMD EPYC).", "Our DFT code, r²SCAN single point with band energies (52 atoms, 30 k-points, bands at 4 k-points): 17 s on 16 vCPUs (AMD EPYC).", "Our DFT code, r²SCAN DFPT Γ-point phonons, permittivity and Born charges with their ground state (52 atoms, 12 k-points, further k-points of its own for the field's response): 2.7 min on 16 vCPUs (AMD EPYC).", "pydefect, finite-size charge corrections, 23 runs: 2 to 4 s each on 4 vCPUs, summing to 62 s.", "Its runs, timed or not, include those on the perfect crystal, and any on an element, but not those behind its hull of competing phases."]}}